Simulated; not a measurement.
{"material": "amorphous HfSnO₄ on GaN", "family": "amorphous insulators on GaN and silicon carbide", "design": {"channel": "GaN", "host": "Hf", "guest": "Sn", "share": 0.5, "nitrogen": 0}, "what": "one periodic stack of partly crystallised HfSnO₄ and GaN(0001), with two interfaces", "formula": "Ga120Hf18Sn18H18N120O81", "method": "Quenched from the melt with the learned potential PET-MAD, and partly relaxed in r²SCAN with the channel's inner planes held. The barriers use this stack's line-up, HSE06 edges for the channel, and dielectric-dependent PBE0 edges for the vibrating glass. The channel is two mirrored halves, whose backs are capped with hydrogen and face each other across a gap.", "check_against_measurements": {"summary": "Barriers for holes were compared with 18 photoemission values from three groups, mostly of simple oxides on GaN. A change of insulator within one group's values was 0.63 eV off, against 1.03 eV for predicting no change, but among the metal oxides alone it was hardly better than predicting no change. Barriers for electrons failed the same check (1.6 eV off, no better than no change), and oxynitrides, the interface's own dipole and the other properties are unchecked.", "properties": {"barrier for holes": {"bar": "missed, with an error in a change of 0.63 eV, where 0.5 was allowed and predicting no change gives 1.03", "least_change_taken_as_resolved": "0.65 eV"}}, "failed": {"barrier for electrons": "an error in a change of 1.63 eV, against a bar of 0.50 and 1.60 for predicting no change"}}, "known_limit": "Against 12 measured cases on GaN and SiC, ten of this method's conduction edges were within about 0.8 eV, as often high as low. MgO's was about 3 eV too low, and that of an oxide of Al and Ti 1.5 eV too high. So a change in the barrier for electrons between insulators was no better than predicting none.", "caveats": ["By our own rule, a cell is partly crystallised if its cations' strongest Bragg peak is over half a perfect crystal's. Glassy ones have 0.15 to 0.4 of it, and some lie between.", "The hybrid's gaps of these glasses can miss those of real films by about 2 eV either way. Silica's is 9.9 eV against a measured 8.9 (Afanas'ev and Stesmans, 2000), and MgO's barriers on GaN are 2.3 eV for holes and 0.1 for electrons, against a measured 1.2 and 2.8 (Supardan and colleagues, 2019)."], "against_photoemission": "This very pair wasn't compared. In the check's HfO₂ on GaN, the barrier for holes is 0.31 eV above the median of 2 series of measurements (whose values span 1.3 eV). This design may miss by another amount.", "quench_ps": 13.8, "partly_crystallised": true, "strongest_bragg_peak_of_the_cations": 0.536, "barriers_ev": {"electrons": 0.688, "holes": 0.496}, "r2scan_gap_at_one_k_point_ev": 2.302, "largest_force_left_ev_angstrom": 0.07, "structure_from_learned_potential": {"lattice_angstrom": [[9.567, 5.524, 0.0], [-9.567, 5.524, 0.0], [0.0, 0.0, 46.453]], "sites_fractional": [["Ga", 0.0017, 0.503, 0.6021], ["Ga", 0.1662, 0.836, 0.6045], ["Ga", 0.0038, 0.0061, 0.6076], ["Ga", 0.1712, 0.333, 0.6055], ["Ga", 0.3341, 0.6683, 0.6019], ["Ga", 0.3359, 0.1704, 0.6049], ["Ga", 0.5043, 0.5024, 0.6042], ["Ga", 0.6671, 0.8361, 0.6041], ["Ga", 0.4974, 0.9996, 0.6036], ["Ga", 0.6661, 0.336, 0.6026], ["Ga", 0.8349, 0.6681, 0.605], ["Ga", 0.8341, 0.1648, 0.5974], ["N", 0.1678, 0.6698, 0.5894], ["N", 0.3333, 0.0031, 0.5903], ["N", 0.1697, 0.1686, 0.5905], ["N", 0.3349, 0.5009, 0.5904], ["N", 0.4996, 0.8354, 0.5894], ["N", 0.5001, 0.3347, 0.5896], ["N", 0.6684, 0.67, 0.5906], ["N", 0.8374, 0.0004, 0.5898], ["N", 0.667, 0.1669, 0.5905], ["N", 0.8339, 0.4996, 0.5891], ["N", 0.0009, 0.8391, 0.5915], ["N", 0.0031, 0.3335, 0.5909], ["Ga", 0.1673, 0.668, 0.5477], ["Ga", 0.3326, 0.0005, 0.5484], ["Ga", 0.1668, 0.1662, 0.5489], ["Ga", 0.3338, 0.4997, 0.5484], ["Ga", 0.5002, 0.8337, 0.5478], ["Ga", 0.499, 0.3332, 0.548], ["Ga", 0.667, 0.6668, 0.5486], ["Ga", 0.8345, 0.998, 0.5477], ["Ga", 0.6652, 0.1666, 0.5475], ["Ga", 0.8331, 0.5005, 0.5478], ["Ga", 0.0001, 0.8344, 0.5492], ["Ga", 0.0025, 0.3347, 0.5477], ["N", 0.0, 0.5, 0.5343], ["N", 0.1667, 0.8333, 0.5343], ["N", 0.0, 0.0, 0.5343], ["N", 0.1667, 0.3333, 0.5343], ["N", 0.3333, 0.6667, 0.5343], ["N", 0.3333, 0.1667, 0.5343], ["N", 0.5, 0.5, 0.5343], ["N", 0.6667, 0.8333, 0.5343], ["N", 0.5, 0.0, 0.5343], ["N", 0.6667, 0.3333, 0.5343], ["N", 0.8333, 0.6667, 0.5343], ["N", 0.8333, 0.1667, 0.5343], ["Ga", 0.0, 0.5, 0.4922], ["Ga", 0.1667, 0.8333, 0.4922], ["Ga", 0.0, 0.0, 0.4922], ["Ga", 0.1667, 0.3333, 0.4922], ["Ga", 0.3333, 0.6667, 0.4922], ["Ga", 0.3333, 0.1667, 0.4922], ["Ga", 0.5, 0.5, 0.4922], ["Ga", 0.6667, 0.8333, 0.4922], ["Ga", 0.5, 0.0, 0.4922], ["Ga", 0.6667, 0.3333, 0.4922], ["Ga", 0.8333, 0.6667, 0.4922], ["Ga", 0.8333, 0.1667, 0.4922], ["N", 0.1667, 0.6667, 0.4784], ["N", 0.3333, 1.0, 0.4784], ["N", 0.1667, 0.1667, 0.4784], ["N", 0.3333, 0.5, 0.4784], ["N", 0.5, 0.8333, 0.4784], ["N", 0.5, 0.3333, 0.4784], ["N", 0.6667, 0.6667, 0.4784], ["N", 0.8333, 1.0, 0.4784], ["N", 0.6667, 0.1667, 0.4784], ["N", 0.8333, 0.5, 0.4784], ["N", 0.0, 0.8333, 0.4784], ["N", 1.0, 0.3333, 0.4784], ["Ga", 0.1667, 0.6667, 0.4363], ["Ga", 0.3333, 1.0, 0.4363], ["Ga", 0.1667, 0.1667, 0.4363], ["Ga", 0.3333, 0.5, 0.4363], ["Ga", 0.5, 0.8333, 0.4363], ["Ga", 0.5, 0.3333, 0.4363], ["Ga", 0.6667, 0.6667, 0.4363], ["Ga", 0.8333, 1.0, 0.4363], ["Ga", 0.6667, 0.1667, 0.4363], ["Ga", 0.8333, 0.5, 0.4363], ["Ga", 0.0, 0.8333, 0.4363], ["Ga", 1.0, 0.3333, 0.4363], ["N", 0.0, 0.5, 0.4225], ["N", 0.1667, 0.8333, 0.4225], ["N", 0.0, 0.0, 0.4225], ["N", 0.1667, 0.3333, 0.4225], ["N", 0.3333, 0.6667, 0.4225], ["N", 0.3333, 0.1667, 0.4225], ["N", 0.5, 0.5, 0.4225], ["N", 0.6667, 0.8333, 0.4225], ["N", 0.5, 0.0, 0.4225], ["N", 0.6667, 0.3333, 0.4225], ["N", 0.8333, 0.6667, 0.4225], ["N", 0.8333, 0.1667, 0.4225], ["Ga", 0.0, 0.5, 0.3804], ["Ga", 0.1667, 0.8333, 0.3804], ["Ga", 0.0, 0.0, 0.3804], ["Ga", 0.1667, 0.3333, 0.3804], ["Ga", 0.3333, 0.6667, 0.3804], ["Ga", 0.3333, 0.1667, 0.3804], ["Ga", 0.5, 0.5, 0.3804], ["Ga", 0.6667, 0.8333, 0.3804], ["Ga", 0.5, 0.0, 0.3804], ["Ga", 0.6667, 0.3333, 0.3804], ["Ga", 0.8333, 0.6667, 0.3804], ["Ga", 0.8333, 0.1667, 0.3804], ["N", 0.1667, 0.6667, 0.3666], ["N", 0.3333, 1.0, 0.3666], ["N", 0.1667, 0.1667, 0.3666], ["N", 0.3333, 0.5, 0.3666], ["N", 0.5, 0.8333, 0.3666], ["N", 0.5, 0.3333, 0.3666], ["N", 0.6667, 0.6667, 0.3666], ["N", 0.8333, 1.0, 0.3666], ["N", 0.6667, 0.1667, 0.3666], ["N", 0.8333, 0.5, 0.3666], ["N", 0.0, 0.8333, 0.3666], ["N", 1.0, 0.3333, 0.3666], ["H", 0.3333, 1.0, 0.3446], ["H", 0.1667, 0.1667, 0.3446], ["H", 0.3333, 0.5, 0.3446], ["H", 0.5, 0.8333, 0.3446], ["H", 0.6667, 0.6667, 0.3446], ["H", 0.6667, 0.1667, 0.3446], ["H", 0.8333, 0.5, 0.3446], ["H", 0.0, 0.8333, 0.3446], ["H", 1.0, 0.3333, 0.3446], ["Ga", 0.9984, 0.4985, 0.0009], ["Ga", 0.1672, 0.833, 0.0004], ["Ga", 0.9975, 0.9991, 0.0007], ["Ga", 0.1643, 0.3331, 0.9997], ["Ga", 0.3333, 0.6644, 0.001], ["Ga", 0.3332, 0.1687, 0.0024], ["Ga", 0.4997, 0.4993, 0.0004], ["Ga", 0.6669, 0.8331, 0.0019], ["Ga", 0.4994, 0.0027, 0.0014], ["Ga", 0.6653, 0.3342, 0.9977], ["Ga", 0.8327, 0.665, 0.0004], ["Ga", 0.833, 0.1659, 0.9992], ["N", 0.1667, 0.6656, 0.0137], ["N", 0.3322, 0.0007, 0.015], ["N", 0.1633, 0.1669, 0.0141], ["N", 0.3324, 0.4972, 0.014], ["N", 0.4999, 0.833, 0.0145], ["N", 0.5016, 0.3348, 0.0141], ["N", 0.6662, 0.666, 0.014], ["N", 0.8321, 0.0, 0.0142], ["N", 0.6692, 0.1707, 0.0131], ["N", 0.8311, 0.4986, 0.0138], ["N", 0.998, 0.8319, 0.0139], ["N", 0.9983, 0.3316, 0.014], ["Ga", 0.1666, 0.6666, 0.0558], ["Ga", 0.3332, 0.9999, 0.0564], ["Ga", 0.166, 0.1669, 0.056], ["Ga", 0.3331, 0.4993, 0.0559], ["Ga", 0.4999, 0.8332, 0.0562], ["Ga", 0.5012, 0.3338, 0.0559], ["Ga", 0.6668, 0.6663, 0.056], ["Ga", 0.8334, 0.0005, 0.0561], ["Ga", 0.6678, 0.1682, 0.0553], ["Ga", 0.8325, 0.4992, 0.0557], ["Ga", 0.9996, 0.833, 0.0558], ["Ga", 0.9998, 0.3327, 0.0558], ["N", 0.0, 0.5, 0.0697], ["N", 0.1667, 0.8333, 0.0697], ["N", 0.0, 0.0, 0.0697], ["N", 0.1667, 0.3333, 0.0697], ["N", 0.3333, 0.6667, 0.0697], ["N", 0.3333, 0.1667, 0.0697], ["N", 0.5, 0.5, 0.0697], ["N", 0.6667, 0.8333, 0.0697], ["N", 0.5, 0.0, 0.0697], ["N", 0.6667, 0.3333, 0.0697], ["N", 0.8333, 0.6667, 0.0697], ["N", 0.8333, 0.1667, 0.0697], ["Ga", 0.0, 0.5, 0.1118], ["Ga", 0.1667, 0.8333, 0.1118], ["Ga", 0.0, 0.0, 0.1118], ["Ga", 0.1667, 0.3333, 0.1118], ["Ga", 0.3333, 0.6667, 0.1118], ["Ga", 0.3333, 0.1667, 0.1118], ["Ga", 0.5, 0.5, 0.1118], ["Ga", 0.6667, 0.8333, 0.1118], ["Ga", 0.5, 0.0, 0.1118], ["Ga", 0.6667, 0.3333, 0.1118], ["Ga", 0.8333, 0.6667, 0.1118], ["Ga", 0.8333, 0.1667, 0.1118], ["N", 0.1667, 0.6667, 0.1256], ["N", 0.3333, 1.0, 0.1256], ["N", 0.1667, 0.1667, 0.1256], ["N", 0.3333, 0.5, 0.1256], ["N", 0.5, 0.8333, 0.1256], ["N", 0.5, 0.3333, 0.1256], ["N", 0.6667, 0.6667, 0.1256], ["N", 0.8333, 1.0, 0.1256], ["N", 0.6667, 0.1667, 0.1256], ["N", 0.8333, 0.5, 0.1256], ["N", 0.0, 0.8333, 0.1256], ["N", 1.0, 0.3333, 0.1256], ["Ga", 0.1667, 0.6667, 0.1677], ["Ga", 0.3333, 1.0, 0.1677], ["Ga", 0.1667, 0.1667, 0.1677], ["Ga", 0.3333, 0.5, 0.1677], ["Ga", 0.5, 0.8333, 0.1677], ["Ga", 0.5, 0.3333, 0.1677], ["Ga", 0.6667, 0.6667, 0.1677], ["Ga", 0.8333, 1.0, 0.1677], ["Ga", 0.6667, 0.1667, 0.1677], ["Ga", 0.8333, 0.5, 0.1677], ["Ga", 0.0, 0.8333, 0.1677], ["Ga", 1.0, 0.3333, 0.1677], ["N", 0.0, 0.5, 0.1815], ["N", 0.1667, 0.8333, 0.1815], ["N", 0.0, 0.0, 0.1815], ["N", 0.1667, 0.3333, 0.1815], ["N", 0.3333, 0.6667, 0.1815], ["N", 0.3333, 0.1667, 0.1815], ["N", 0.5, 0.5, 0.1815], ["N", 0.6667, 0.8333, 0.1815], ["N", 0.5, 0.0, 0.1815], ["N", 0.6667, 0.3333, 0.1815], ["N", 0.8333, 0.6667, 0.1815], ["N", 0.8333, 0.1667, 0.1815], ["Ga", 0.0, 0.5, 0.2236], ["Ga", 0.1667, 0.8333, 0.2236], ["Ga", 0.0, 0.0, 0.2236], ["Ga", 0.1667, 0.3333, 0.2236], ["Ga", 0.3333, 0.6667, 0.2236], ["Ga", 0.3333, 0.1667, 0.2236], ["Ga", 0.5, 0.5, 0.2236], ["Ga", 0.6667, 0.8333, 0.2236], ["Ga", 0.5, 0.0, 0.2236], ["Ga", 0.6667, 0.3333, 0.2236], ["Ga", 0.8333, 0.6667, 0.2236], ["Ga", 0.8333, 0.1667, 0.2236], ["N", 0.1667, 0.6667, 0.2374], ["N", 0.3333, 1.0, 0.2374], ["N", 0.1667, 0.1667, 0.2374], ["N", 0.3333, 0.5, 0.2374], ["N", 0.5, 0.8333, 0.2374], ["N", 0.5, 0.3333, 0.2374], ["N", 0.6667, 0.6667, 0.2374], ["N", 0.8333, 1.0, 0.2374], ["N", 0.6667, 0.1667, 0.2374], ["N", 0.8333, 0.5, 0.2374], ["N", 0.0, 0.8333, 0.2374], ["N", 1.0, 0.3333, 0.2374], ["H", 0.3333, 1.0, 0.2594], ["H", 0.1667, 0.1667, 0.2594], ["H", 0.3333, 0.5, 0.2594], ["H", 0.5, 0.8333, 0.2594], ["H", 0.6667, 0.6667, 0.2594], ["H", 0.6667, 0.1667, 0.2594], ["H", 0.8333, 0.5, 0.2594], ["H", 0.0, 0.8333, 0.2594], ["H", 1.0, 0.3333, 0.2594], ["O", 0.6747, 0.7388, 0.7403], ["O", 0.7354, 0.4998, 0.7973], ["Hf", 0.1593, 0.6667, 0.6698], ["O", 0.5337, 0.6124, 0.7919], ["Sn", 0.6657, 0.6623, 0.9357], ["O", 0.3503, 0.1747, 0.6453], ["O", 0.7011, 0.3229, 0.742], ["Hf", 0.9163, 0.544, 0.8263], ["O", 0.611, 0.9592, 0.7015], ["O", 0.8513, 0.3569, 0.9125], ["Sn", 0.8406, 0.504, 0.9345], ["O", 0.491, 0.685, 0.6887], ["O", 0.8172, 0.6248, 0.8595], ["O", 0.7378, 0.3583, 0.8472], ["Sn", 0.6333, 0.4441, 0.8669], ["O", 0.0231, 0.2444, 0.8486], ["O", 0.3757, 0.8194, 0.9066], ["O", 0.0725, 0.2279, 0.7109], ["O", 0.169, 0.5011, 0.9123], ["Hf", 0.7167, 0.6646, 0.7752], ["Hf", 0.968, 0.7921, 0.8827], ["O", 0.9569, 0.4182, 0.8032], ["O", 0.5014, 0.9964, 0.9629], ["O", 0.1764, 0.849, 0.8726], ["Sn", 0.2941, 0.7329, 0.7704], ["O", 0.7207, 0.0365, 0.8504], ["Hf", 0.5418, 0.8517, 0.8747], ["O", 0.678, 0.8348, 0.9608], ["O", 0.807, 0.1342, 0.7383], ["Sn", 0.9606, 0.1117, 0.7514], ["O", 0.9121, 0.1061, 0.7968], ["O", 0.8118, 0.644, 0.9603], ["O", 0.2929, 0.6442, 0.8061], ["O", 0.663, 0.9497, 0.9117], ["Sn", 0.5297, 0.7755, 0.7285], ["O", 0.9745, 0.4786, 0.9618], ["O", 0.9914, 0.6665, 0.9103], ["Hf", 0.4779, 0.2899, 0.9296], ["O", 0.5063, 0.6683, 0.9152], ["O", 0.0263, 0.5003, 0.7412], ["Sn", 0.1451, 0.4261, 0.7284], ["O", 0.0513, 0.5613, 0.8564], ["O", 0.653, 0.3474, 0.9579], ["O", 0.0166, 0.7332, 0.8115], ["Sn", 0.3302, 0.5006, 0.9344], ["O", 0.8411, 0.6518, 0.6429], ["Hf", 0.4935, 0.8493, 0.9398], ["O", 0.5007, 0.5047, 0.96], ["O", 0.1952, 0.3417, 0.6449], ["Sn", 0.8341, 0.4916, 0.6627], ["O", 0.3377, 0.6683, 0.6427], ["Sn", 0.6319, 0.3073, 0.782], ["O", 0.1056, 0.3074, 0.765], ["Hf", 0.4211, 0.5872, 0.8256], ["O", 0.3242, 0.1797, 0.963], ["O", 0.2582, 0.3793, 0.816], ["O", 0.3521, 0.3532, 0.6901], ["Sn", 0.9937, 0.3363, 0.934], ["O", 0.6594, 0.3421, 0.6421], ["O", 0.6939, 0.4757, 0.6944], ["Hf", 0.1913, 0.6633, 0.8843], ["O", 0.4836, 0.9918, 0.864], ["O", 0.5264, 0.2619, 0.8886], ["O", 0.8743, 0.658, 0.7521], ["Sn", 0.0532, 0.3139, 0.8082], ["O", 0.0055, 0.9666, 0.7499], ["O", 0.499, 0.4884, 0.644], ["O", 0.2456, 0.1645, 0.8604], ["O", 0.1737, 0.0588, 0.8032], ["Hf", 0.8692, 0.5172, 0.7273], ["O", 0.333, 0.8329, 0.6876], ["Hf", 0.0655, 0.8816, 0.7817], ["O", 0.8228, 0.8163, 0.9128], ["O", 0.0854, 0.9885, 0.9034], ["O", 0.3597, 0.6668, 0.9615], ["O", 0.1619, 0.3619, 0.96], ["O", 0.9896, 0.6243, 0.6919], ["O", 0.4853, 0.4484, 0.8441], ["O", 0.1978, 0.8346, 0.7634], ["Hf", 0.5184, 0.3415, 0.6737], ["O", 0.0105, 0.5151, 0.6416], ["Hf", 0.0631, 0.1338, 0.8743], ["O", 0.6714, 0.8781, 0.6415], ["Hf", 0.6908, 0.1733, 0.7128], ["O", 0.6658, 0.5018, 0.9123], ["O", 0.4501, 0.164, 0.836], ["Hf", 0.3309, 0.2372, 0.817], ["O", 0.5069, 0.1653, 0.6922], ["Sn", 0.5166, 0.8544, 0.6652], ["O", 0.3551, 0.0786, 0.9175], ["O", 0.8414, 0.8302, 0.7981], ["Hf", 0.1513, 0.1713, 0.6757], ["Hf", 0.3409, 0.0575, 0.8742], ["O", 0.4857, 0.9977, 0.6435], ["O", 0.4469, 0.2834, 0.782], ["Sn", 0.8449, 0.9953, 0.9341], ["Sn", 0.6315, 0.1522, 0.8397], ["O", 0.321, 0.6059, 0.7417], ["O", 0.0218, 0.0567, 0.645], ["O", 0.3587, 0.6709, 0.8629], ["O", 0.1658, 0.8478, 0.9617], ["O", 0.9825, 0.1683, 0.9114], ["O", 0.1984, 0.0371, 0.6914], ["O", 0.6534, 0.1564, 0.7978], ["O", 0.611, 0.7765, 0.8415], ["O", 0.3489, 0.3511, 0.9151], ["Sn", 0.8018, 0.9434, 0.8257], ["Sn", 0.3513, 0.5094, 0.6663], ["O", 0.8266, 0.3335, 0.6906], ["O", 0.8563, 0.1583, 0.9596], ["O", 0.4865, 0.8729, 0.7585], ["O", 0.0004, 0.0007, 0.9604], ["Sn", 0.3336, 0.0057, 0.6702], ["Hf", 0.178, 0.0046, 0.9417], ["O", 0.1867, 0.8344, 0.6439], ["O", 0.1943, 0.5169, 0.6887], ["O", 0.931, 0.9456, 0.8571]]}, "structure_after_r2scan": {"lattice_angstrom": [[9.567, 5.524, 0.0], [-9.567, 5.524, 0.0], [0.0, 0.0, 46.453]], "sites_fractional": [["Ga", 0.0026, 0.5026, 0.6022], ["Ga", 0.1672, 0.8349, 0.6045], ["Ga", 0.0045, 0.0053, 0.6073], ["Ga", 0.1721, 0.332, 0.6054], ["Ga", 0.3346, 0.6673, 0.6021], ["Ga", 0.3367, 0.1694, 0.6048], ["Ga", 0.5048, 0.5014, 0.6043], ["Ga", 0.6677, 0.8353, 0.6041], ["Ga", 0.4981, 0.9986, 0.6036], ["Ga", 0.6668, 0.3356, 0.6025], ["Ga", 0.8357, 0.6669, 0.6052], ["Ga", 0.835, 0.1643, 0.598], ["N", 0.1687, 0.6691, 0.5895], ["N", 0.3341, 0.0022, 0.5903], ["N", 0.1707, 0.168, 0.5904], ["N", 0.3358, 0.5003, 0.5903], ["N", 0.5001, 0.8346, 0.5894], ["N", 0.5008, 0.3342, 0.5896], ["N", 0.6694, 0.6691, 0.5907], ["N", 0.8377, 0.9999, 0.5898], ["N", 0.6676, 0.1663, 0.5905], ["N", 0.835, 0.499, 0.5891], ["N", 0.0017, 0.8376, 0.5915], ["N", 0.0039, 0.3331, 0.5909], ["Ga", 0.1674, 0.6681, 0.5478], ["Ga", 0.3328, 0.0004, 0.5484], ["Ga", 0.1671, 0.1664, 0.5488], ["Ga", 0.3339, 0.4997, 0.5484], ["Ga", 0.5002, 0.8335, 0.5479], ["Ga", 0.499, 0.3333, 0.548], ["Ga", 0.6671, 0.6667, 0.5487], ["Ga", 0.8345, 0.9981, 0.5478], ["Ga", 0.6654, 0.1666, 0.5476], ["Ga", 0.8334, 0.5006, 0.5478], ["Ga", 0.0002, 0.8343, 0.5493], ["Ga", 0.0024, 0.3346, 0.5478], ["N", 0.0, 0.5, 0.5343], ["N", 0.1667, 0.8333, 0.5343], ["N", 0.0, 0.0, 0.5343], ["N", 0.1667, 0.3333, 0.5343], ["N", 0.3333, 0.6667, 0.5343], ["N", 0.3333, 0.1667, 0.5343], ["N", 0.5, 0.5, 0.5343], ["N", 0.6667, 0.8333, 0.5343], ["N", 0.5, 0.0, 0.5343], ["N", 0.6667, 0.3333, 0.5343], ["N", 0.8333, 0.6667, 0.5343], ["N", 0.8333, 0.1667, 0.5343], ["Ga", 0.0, 0.5, 0.4922], ["Ga", 0.1667, 0.8333, 0.4922], ["Ga", 0.0, 0.0, 0.4922], ["Ga", 0.1667, 0.3333, 0.4922], ["Ga", 0.3333, 0.6667, 0.4922], ["Ga", 0.3333, 0.1667, 0.4922], ["Ga", 0.5, 0.5, 0.4922], ["Ga", 0.6667, 0.8333, 0.4922], ["Ga", 0.5, 0.0, 0.4922], ["Ga", 0.6667, 0.3333, 0.4922], ["Ga", 0.8333, 0.6667, 0.4922], ["Ga", 0.8333, 0.1667, 0.4922], ["N", 0.1667, 0.6667, 0.4784], ["N", 0.3333, 1.0, 0.4784], ["N", 0.1667, 0.1667, 0.4784], ["N", 0.3333, 0.5, 0.4784], ["N", 0.5, 0.8333, 0.4784], ["N", 0.5, 0.3333, 0.4784], ["N", 0.6667, 0.6667, 0.4784], ["N", 0.8333, 1.0, 0.4784], ["N", 0.6667, 0.1667, 0.4784], ["N", 0.8333, 0.5, 0.4784], ["N", 0.0, 0.8333, 0.4784], ["N", 1.0, 0.3333, 0.4784], ["Ga", 0.1667, 0.6667, 0.4363], ["Ga", 0.3333, 1.0, 0.4363], ["Ga", 0.1667, 0.1667, 0.4363], ["Ga", 0.3333, 0.5, 0.4363], ["Ga", 0.5, 0.8333, 0.4363], ["Ga", 0.5, 0.3333, 0.4363], ["Ga", 0.6667, 0.6667, 0.4363], ["Ga", 0.8333, 1.0, 0.4363], ["Ga", 0.6667, 0.1667, 0.4363], ["Ga", 0.8333, 0.5, 0.4363], ["Ga", 0.0, 0.8333, 0.4363], ["Ga", 1.0, 0.3333, 0.4363], ["N", 0.0, 0.5, 0.4225], ["N", 0.1667, 0.8333, 0.4225], ["N", 0.0, 0.0, 0.4225], ["N", 0.1667, 0.3333, 0.4225], ["N", 0.3333, 0.6667, 0.4225], ["N", 0.3333, 0.1667, 0.4225], ["N", 0.5, 0.5, 0.4225], ["N", 0.6667, 0.8333, 0.4225], ["N", 0.5, 0.0, 0.4225], ["N", 0.6667, 0.3333, 0.4225], ["N", 0.8333, 0.6667, 0.4225], ["N", 0.8333, 0.1667, 0.4225], ["Ga", 0.0, 0.5, 0.3804], ["Ga", 0.1667, 0.8333, 0.3804], ["Ga", 0.0, 0.0, 0.3804], ["Ga", 0.1667, 0.3333, 0.3804], ["Ga", 0.3333, 0.6667, 0.3804], ["Ga", 0.3333, 0.1667, 0.3804], ["Ga", 0.5, 0.5, 0.3804], ["Ga", 0.6667, 0.8333, 0.3804], ["Ga", 0.5, 0.0, 0.3804], ["Ga", 0.6667, 0.3333, 0.3804], ["Ga", 0.8333, 0.6667, 0.3804], ["Ga", 0.8333, 0.1667, 0.3804], ["N", 0.1667, 0.6667, 0.3666], ["N", 0.3333, 1.0, 0.3666], ["N", 0.1667, 0.1667, 0.3666], ["N", 0.3333, 0.5, 0.3666], ["N", 0.5, 0.8333, 0.3666], ["N", 0.5, 0.3333, 0.3666], ["N", 0.6667, 0.6667, 0.3666], ["N", 0.8333, 1.0, 0.3666], ["N", 0.6667, 0.1667, 0.3666], ["N", 0.8333, 0.5, 0.3666], ["N", 0.0, 0.8333, 0.3666], ["N", 1.0, 0.3333, 0.3666], ["H", 0.3333, 1.0, 0.3446], ["H", 0.1667, 0.1667, 0.3446], ["H", 0.3333, 0.5, 0.3446], ["H", 0.5, 0.8333, 0.3446], ["H", 0.6667, 0.6667, 0.3446], ["H", 0.6667, 0.1667, 0.3446], ["H", 0.8333, 0.5, 0.3446], ["H", 0.0, 0.8333, 0.3446], ["H", 1.0, 0.3333, 0.3446], ["Ga", 0.9967, 0.4974, 0.0007], ["Ga", 0.1659, 0.8324, 0.0003], ["Ga", 0.996, 0.9982, 0.0005], ["Ga", 0.1628, 0.3324, 0.9996], ["Ga", 0.3321, 0.6635, 0.0008], ["Ga", 0.3318, 0.1677, 0.0021], ["Ga", 0.4982, 0.4981, 0.0002], ["Ga", 0.6654, 0.832, 0.0016], ["Ga", 0.4983, 0.0017, 0.0012], ["Ga", 0.6638, 0.3331, 0.9976], ["Ga", 0.8313, 0.664, 0.0001], ["Ga", 0.8318, 0.165, 0.9991], ["N", 0.1654, 0.6647, 0.0134], ["N", 0.3314, 0.0001, 0.0148], ["N", 0.1621, 0.1661, 0.0139], ["N", 0.3313, 0.4964, 0.0139], ["N", 0.4987, 0.832, 0.0143], ["N", 0.5004, 0.3339, 0.0139], ["N", 0.6648, 0.6649, 0.0138], ["N", 0.8308, 0.9991, 0.0141], ["N", 0.6681, 0.1698, 0.013], ["N", 0.8299, 0.4978, 0.0137], ["N", 0.9966, 0.8312, 0.0138], ["N", 0.9972, 0.3309, 0.0139], ["Ga", 0.1665, 0.6665, 0.0557], ["Ga", 0.3331, 0.9999, 0.0562], ["Ga", 0.1658, 0.167, 0.0559], ["Ga", 0.333, 0.4992, 0.0558], ["Ga", 0.4998, 0.8332, 0.0561], ["Ga", 0.501, 0.3338, 0.0558], ["Ga", 0.6666, 0.6663, 0.0559], ["Ga", 0.8333, 0.0005, 0.056], ["Ga", 0.6675, 0.1681, 0.0553], ["Ga", 0.8323, 0.4993, 0.0555], ["Ga", 0.9994, 0.8329, 0.0557], ["Ga", 0.9996, 0.3328, 0.0557], ["N", 0.0, 0.5, 0.0697], ["N", 0.1667, 0.8333, 0.0697], ["N", 0.0, 0.0, 0.0697], ["N", 0.1667, 0.3333, 0.0697], ["N", 0.3333, 0.6667, 0.0697], ["N", 0.3333, 0.1667, 0.0697], ["N", 0.5, 0.5, 0.0697], ["N", 0.6667, 0.8333, 0.0697], ["N", 0.5, 0.0, 0.0697], ["N", 0.6667, 0.3333, 0.0697], ["N", 0.8333, 0.6667, 0.0697], ["N", 0.8333, 0.1667, 0.0697], ["Ga", 0.0, 0.5, 0.1118], ["Ga", 0.1667, 0.8333, 0.1118], ["Ga", 0.0, 0.0, 0.1118], ["Ga", 0.1667, 0.3333, 0.1118], ["Ga", 0.3333, 0.6667, 0.1118], ["Ga", 0.3333, 0.1667, 0.1118], ["Ga", 0.5, 0.5, 0.1118], ["Ga", 0.6667, 0.8333, 0.1118], ["Ga", 0.5, 0.0, 0.1118], ["Ga", 0.6667, 0.3333, 0.1118], ["Ga", 0.8333, 0.6667, 0.1118], ["Ga", 0.8333, 0.1667, 0.1118], ["N", 0.1667, 0.6667, 0.1256], ["N", 0.3333, 1.0, 0.1256], ["N", 0.1667, 0.1667, 0.1256], ["N", 0.3333, 0.5, 0.1256], ["N", 0.5, 0.8333, 0.1256], ["N", 0.5, 0.3333, 0.1256], ["N", 0.6667, 0.6667, 0.1256], ["N", 0.8333, 1.0, 0.1256], ["N", 0.6667, 0.1667, 0.1256], ["N", 0.8333, 0.5, 0.1256], ["N", 0.0, 0.8333, 0.1256], ["N", 1.0, 0.3333, 0.1256], ["Ga", 0.1667, 0.6667, 0.1677], ["Ga", 0.3333, 1.0, 0.1677], ["Ga", 0.1667, 0.1667, 0.1677], ["Ga", 0.3333, 0.5, 0.1677], ["Ga", 0.5, 0.8333, 0.1677], ["Ga", 0.5, 0.3333, 0.1677], ["Ga", 0.6667, 0.6667, 0.1677], ["Ga", 0.8333, 1.0, 0.1677], ["Ga", 0.6667, 0.1667, 0.1677], ["Ga", 0.8333, 0.5, 0.1677], ["Ga", 0.0, 0.8333, 0.1677], ["Ga", 1.0, 0.3333, 0.1677], ["N", 0.0, 0.5, 0.1815], ["N", 0.1667, 0.8333, 0.1815], ["N", 0.0, 0.0, 0.1815], ["N", 0.1667, 0.3333, 0.1815], ["N", 0.3333, 0.6667, 0.1815], ["N", 0.3333, 0.1667, 0.1815], ["N", 0.5, 0.5, 0.1815], ["N", 0.6667, 0.8333, 0.1815], ["N", 0.5, 0.0, 0.1815], ["N", 0.6667, 0.3333, 0.1815], ["N", 0.8333, 0.6667, 0.1815], ["N", 0.8333, 0.1667, 0.1815], ["Ga", 0.0, 0.5, 0.2236], ["Ga", 0.1667, 0.8333, 0.2236], ["Ga", 0.0, 0.0, 0.2236], ["Ga", 0.1667, 0.3333, 0.2236], ["Ga", 0.3333, 0.6667, 0.2236], ["Ga", 0.3333, 0.1667, 0.2236], ["Ga", 0.5, 0.5, 0.2236], ["Ga", 0.6667, 0.8333, 0.2236], ["Ga", 0.5, 0.0, 0.2236], ["Ga", 0.6667, 0.3333, 0.2236], ["Ga", 0.8333, 0.6667, 0.2236], ["Ga", 0.8333, 0.1667, 0.2236], ["N", 0.1667, 0.6667, 0.2374], ["N", 0.3333, 1.0, 0.2374], ["N", 0.1667, 0.1667, 0.2374], ["N", 0.3333, 0.5, 0.2374], ["N", 0.5, 0.8333, 0.2374], ["N", 0.5, 0.3333, 0.2374], ["N", 0.6667, 0.6667, 0.2374], ["N", 0.8333, 1.0, 0.2374], ["N", 0.6667, 0.1667, 0.2374], ["N", 0.8333, 0.5, 0.2374], ["N", 0.0, 0.8333, 0.2374], ["N", 1.0, 0.3333, 0.2374], ["H", 0.3333, 1.0, 0.2594], ["H", 0.1667, 0.1667, 0.2594], ["H", 0.3333, 0.5, 0.2594], ["H", 0.5, 0.8333, 0.2594], ["H", 0.6667, 0.6667, 0.2594], ["H", 0.6667, 0.1667, 0.2594], ["H", 0.8333, 0.5, 0.2594], ["H", 0.0, 0.8333, 0.2594], ["H", 1.0, 0.3333, 0.2594], ["O", 0.6664, 0.7211, 0.7395], ["O", 0.732, 0.493, 0.796], ["Hf", 0.1587, 0.6642, 0.6702], ["O", 0.5295, 0.6088, 0.7923], ["Sn", 0.6619, 0.6585, 0.9353], ["O", 0.3521, 0.1729, 0.645], ["O", 0.7012, 0.3213, 0.7416], ["Hf", 0.9127, 0.5387, 0.8262], ["O", 0.6096, 0.955, 0.7017], ["O", 0.8479, 0.3529, 0.9122], ["Sn", 0.8356, 0.4991, 0.9344], ["O", 0.4904, 0.6814, 0.6885], ["O", 0.8126, 0.6181, 0.8593], ["O", 0.7309, 0.3515, 0.8464], ["Sn", 0.6291, 0.4388, 0.8666], ["O", 0.0188, 0.2391, 0.8486], ["O", 0.3727, 0.8164, 0.9064], ["O", 0.0725, 0.2256, 0.7107], ["O", 0.1652, 0.4972, 0.9123], ["Hf", 0.7094, 0.6556, 0.7757], ["Hf", 0.9639, 0.7876, 0.8823], ["O", 0.9521, 0.4119, 0.8029], ["O", 0.4999, 0.9935, 0.9627], ["O", 0.1718, 0.8436, 0.8726], ["Sn", 0.2939, 0.7271, 0.7706], ["O", 0.7133, 0.0297, 0.8492], ["Hf", 0.5389, 0.848, 0.8743], ["O", 0.6752, 0.8318, 0.9605], ["O", 0.8077, 0.1323, 0.7379], ["Sn", 0.9595, 0.1082, 0.7516], ["O", 0.9092, 0.1015, 0.7968], ["O", 0.8069, 0.6399, 0.9602], ["O", 0.2876, 0.6359, 0.8061], ["O", 0.6598, 0.9462, 0.9113], ["Sn", 0.5284, 0.769, 0.7285], ["O", 0.9701, 0.4746, 0.9616], ["O", 0.9843, 0.6615, 0.9102], ["Hf", 0.4731, 0.2856, 0.9294], ["O", 0.5022, 0.6642, 0.9149], ["O", 0.0228, 0.495, 0.7406], ["Sn", 0.1428, 0.4215, 0.7285], ["O", 0.0472, 0.5576, 0.8564], ["O", 0.6491, 0.3435, 0.9577], ["O", 0.0098, 0.7282, 0.8115], ["Sn", 0.3265, 0.4967, 0.9342], ["O", 0.8413, 0.6474, 0.6431], ["Hf", 0.49, 0.8461, 0.9395], ["O", 0.4966, 0.5011, 0.9596], ["O", 0.1964, 0.3393, 0.6447], ["Sn", 0.8351, 0.4882, 0.663], ["O", 0.3378, 0.6655, 0.6427], ["Sn", 0.6265, 0.2999, 0.7814], ["O", 0.1033, 0.3039, 0.765], ["Hf", 0.4169, 0.5796, 0.8262], ["O", 0.321, 0.1757, 0.9628], ["O", 0.2541, 0.3719, 0.8159], ["O", 0.3526, 0.3505, 0.6899], ["Sn", 0.9902, 0.3327, 0.9339], ["O", 0.6597, 0.3417, 0.642], ["O", 0.6951, 0.473, 0.6947], ["Hf", 0.1882, 0.6604, 0.8842], ["O", 0.4785, 0.9869, 0.8636], ["O", 0.5203, 0.2568, 0.888], ["O", 0.8821, 0.6641, 0.7532], ["Sn", 0.0498, 0.3093, 0.8083], ["O", 0.0018, 0.9623, 0.7485], ["O", 0.4988, 0.4866, 0.644], ["O", 0.2393, 0.1559, 0.859], ["O", 0.1679, 0.0496, 0.8009], ["Hf", 0.869, 0.5198, 0.728], ["O", 0.3331, 0.8308, 0.6876], ["Hf", 0.0571, 0.8683, 0.7798], ["O", 0.8188, 0.8128, 0.9125], ["O", 0.0808, 0.9837, 0.9031], ["O", 0.3572, 0.664, 0.9613], ["O", 0.1591, 0.3591, 0.9599], ["O", 0.989, 0.622, 0.6924], ["O", 0.4813, 0.4435, 0.8444], ["O", 0.1965, 0.8267, 0.7627], ["Hf", 0.5198, 0.34, 0.6737], ["O", 0.0125, 0.5148, 0.6416], ["Hf", 0.06, 0.1291, 0.8741], ["O", 0.6706, 0.8753, 0.6415], ["Hf", 0.692, 0.1714, 0.7124], ["O", 0.6597, 0.4963, 0.9121], ["O", 0.4432, 0.1555, 0.8348], ["Hf", 0.3217, 0.2253, 0.8155], ["O", 0.5077, 0.163, 0.6919], ["Sn", 0.5165, 0.8513, 0.6654], ["O", 0.3499, 0.0748, 0.9171], ["O", 0.8334, 0.8249, 0.7971], ["Hf", 0.1505, 0.1682, 0.6756], ["Hf", 0.3366, 0.0528, 0.8738], ["O", 0.4864, 0.9947, 0.6434], ["O", 0.4431, 0.2798, 0.7809], ["Sn", 0.8408, 0.992, 0.9339], ["Sn", 0.6244, 0.1457, 0.8389], ["O", 0.3191, 0.6006, 0.7413], ["O", 0.0217, 0.0541, 0.6448], ["O", 0.355, 0.6678, 0.8625], ["O", 0.1627, 0.8459, 0.9615], ["O", 0.9789, 0.1646, 0.9112], ["O", 0.1994, 0.0352, 0.6909], ["O", 0.647, 0.1485, 0.7969], ["O", 0.6091, 0.7703, 0.842], ["O", 0.3423, 0.3453, 0.9148], ["Sn", 0.7981, 0.9376, 0.8254], ["Sn", 0.3508, 0.5065, 0.6664], ["O", 0.8267, 0.3267, 0.6892], ["O", 0.8531, 0.1552, 0.9594], ["O", 0.4865, 0.8667, 0.7586], ["O", 0.9968, 0.9978, 0.9602], ["Sn", 0.335, 0.0037, 0.67], ["Hf", 0.1739, 0.0016, 0.9414], ["O", 0.1881, 0.8324, 0.6439], ["O", 0.1935, 0.5141, 0.6887], ["O", 0.9272, 0.9415, 0.8567]]}, "definitions": "The barrier for holes is the channel's valence edge less the insulator's, and that for electrons is the insulator's conduction edge less the channel's. By our own rule, the glass's valence edge passes over one filled level for every 20 anions, which in oxides usually puts it 0.2 to 0.7 eV under the highest, and with nitrogen can put it further. Its conduction edge passes over up to as many empty levels that are spread over fewer than ten atoms.", "run_times": ["r²SCAN and HSE06 on the channel's crystal (4 atoms): 11 s on 16 vCPUs (Intel Xeon).", "melt, quench and vibrations of the glass with PET-MAD, 6 runs (102 atoms): 1,471 to 1,591 s each on 4 vCPUs (AMD EPYC).", "r²SCAN relaxation of the glass in the DFT code, 6 runs (102 atoms): 178 to 935 s each on 16 vCPUs (AMD EPYC, Intel Xeon).", "levels of the glass in the DFT code, once with HSE06 and twice with dielectric-dependent PBE0, 6 runs (102 atoms): 383 to 2,407 s each on 16 vCPUs (AMD EPYC, Intel Xeon).", "melt and quench of the insulator on the channel with PET-MAD, 10 runs (285 atoms): 1,257 to 2,180 s each on 16 vCPUs (AMD EPYC).", "r²SCAN relaxation of the stack in the DFT code, 10 runs (375 atoms): 506 to 1,375 s each on 16 vCPUs (AMD EPYC, Intel Xeon)."]}